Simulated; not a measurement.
{"material": "amorphous Ga₀.₇La₀.₃O₁.₅ on 4H-SiC", "family": "amorphous insulators on GaN and silicon carbide", "design": {"channel": "4H-SiC", "host": "Ga", "guest": "La", "share": 0.3, "nitrogen": 0}, "what": "one cell of amorphous Ga₀.₇La₀.₃O₁.₅", "formula": "Ga31La13O66", "method": "Quenched from the melt with the learned potential PET-MAD, which also gave the vibrations, and relaxed with its cell in r²SCAN (our DFT code). The gap with vibrations is from one snapshot, so its difference from the gap at rest is noisy. A gap is at Γ. It passes over one filled level for every 20 anions, and up to as many empty ones that are spread over fewer than ten atoms. The optical permittivity is from r²SCAN in VASP.", "check_against_measurements": {"summary": "Barriers for holes were compared with 18 photoemission values from three groups, mostly of simple oxides on GaN. A change of insulator within one group's values was 0.63 eV off, against 1.03 eV for predicting no change, but among the metal oxides alone it was hardly better than predicting no change. Barriers for electrons failed the same check (1.6 eV off, no better than no change), and oxynitrides, the interface's own dipole and the other properties are unchecked.", "properties": {"barrier for holes": {"bar": "missed, with an error in a change of 0.63 eV, where 0.5 was allowed and predicting no change gives 1.03", "least_change_taken_as_resolved": "0.65 eV"}}, "failed": {"barrier for electrons": "an error in a change of 1.63 eV, against a bar of 0.50 and 1.60 for predicting no change"}}, "known_limit": "Against 12 measured cases on GaN and SiC, ten of this method's conduction edges were within about 0.8 eV, as often high as low. MgO's was about 3 eV too low, and that of an oxide of Al and Ti 1.5 eV too high. So a change in the barrier for electrons between insulators was no better than predicting none.", "caveats": ["By our own rule, a cell is partly crystallised if its cations' strongest Bragg peak is over half a perfect crystal's. Glassy ones have 0.15 to 0.4 of it, and some lie between.", "The hybrid's gaps of these glasses can miss those of real films by about 2 eV either way. Silica's is 9.9 eV against a measured 8.9 (Afanas'ev and Stesmans, 2000), and MgO's barriers on GaN are 2.3 eV for holes and 0.1 for electrons, against a measured 1.2 and 2.8 (Supardan and colleagues, 2019)."], "quench_ps": 14.1, "partly_crystallised": false, "density_g_cm3": 5.186, "optical_permittivity_zz": 3.49, "gap_ev": {"r2scan": 3.137, "hse06": 4.173, "dielectric_dependent_pbe0": 5.236, "dielectric_dependent_pbe0_with_vibrations": 4.715}, "cations": {"Ga": {"anions_around": 4.129, "median_bond_angstrom": 1.85}, "La": {"anions_around": 6.538, "median_bond_angstrom": 2.496}}, "largest_force_left_ev_angstrom": 0.057, "structure_from_learned_potential": {"lattice_angstrom": [[11.712, 0.0, 0.0], [0.0, 11.712, 0.0], [0.0, 0.0, 11.712]], "sites_fractional": [["Ga", 0.5986, 0.0051, 0.0541], ["O", 0.5773, 0.4767, 0.8388], ["O", 0.0986, 0.7272, 0.5039], ["Ga", 0.9937, 0.8173, 0.5769], ["O", 0.8694, 0.5093, 0.5127], ["O", 0.8542, 0.9853, 0.3207], ["O", 0.6025, 0.4501, 0.3544], ["La", 0.5444, 0.7139, 0.5224], ["O", 0.6662, 0.5919, 0.6353], ["O", 0.0357, 0.5903, 0.1506], ["O", 0.1147, 0.3939, 0.2498], ["O", 0.8752, 0.3049, 0.3538], ["O", 0.2516, 0.0571, 0.1349], ["O", 0.4636, 0.6686, 0.7173], ["La", 0.0583, 0.2902, 0.426], ["Ga", 0.8552, 0.073, 0.5969], ["La", 0.5714, 0.0746, 0.5771], ["O", 0.7972, 0.3861, 0.7179], ["Ga", 0.1168, 0.0227, 0.6914], ["Ga", 0.724, 0.8508, 0.9153], ["O", 0.5062, 0.8912, 0.603], ["Ga", 0.6511, 0.3606, 0.763], ["Ga", 0.7871, 0.8809, 0.418], ["O", 0.4526, 0.6566, 0.3552], ["La", 0.0911, 0.5542, 0.9313], ["O", 0.8727, 0.1583, 0.8873], ["O", 0.8334, 0.5313, 0.2425], ["O", 0.0486, 0.7551, 0.9708], ["O", 0.7477, 0.9804, 0.53], ["Ga", 0.9978, 0.8376, 0.8482], ["Ga", 0.376, 0.9604, 0.139], ["O", 0.3396, 0.8635, 0.8005], ["O", 0.0754, 0.1748, 0.99], ["O", 0.7053, 0.7246, 0.8312], ["Ga", 0.3664, 0.7105, 0.8331], ["Ga", 0.9414, 0.919, 0.2097], ["O", 0.3489, 0.3455, 0.7437], ["La", 0.8555, 0.5849, 0.6914], ["O", 0.5785, 0.3118, 0.6285], ["O", 0.642, 0.2529, 0.8813], ["O", 0.0361, 0.1807, 0.2274], ["Ga", 0.9691, 0.0542, 0.9535], ["Ga", 0.6263, 0.2908, 0.0354], ["O", 0.8725, 0.5892, 0.9894], ["O", 0.9177, 0.0209, 0.0968], ["Ga", 0.2257, 0.1507, 0.0081], ["Ga", 0.0805, 0.2958, 0.1247], ["Ga", 0.7026, 0.7655, 0.1966], ["La", 0.8184, 0.1671, 0.2322], ["O", 0.8691, 0.7781, 0.1861], ["Ga", 0.7282, 0.1201, 0.8484], ["O", 0.4257, 0.0805, 0.7203], ["O", 0.9937, 0.7487, 0.7209], ["Ga", 0.3537, 0.8751, 0.6374], ["Ga", 0.3331, 0.1523, 0.4198], ["Ga", 0.5315, 0.1151, 0.305], ["O", 0.0259, 0.4744, 0.7643], ["Ga", 0.3716, 0.3241, 0.1762], ["O", 0.3317, 0.7445, 0.5484], ["O", 0.2567, 0.5359, 0.0606], ["O", 0.9825, 0.3798, 0.0349], ["O", 0.5169, 0.0057, 0.1957], ["O", 0.7375, 0.1227, 0.6942], ["O", 0.4415, 0.0405, 0.4169], ["O", 0.4079, 0.2211, 0.2888], ["O", 0.8675, 0.9088, 0.8959], ["O", 0.9831, 0.9743, 0.6135], ["O", 0.4006, 0.4838, 0.5223], ["O", 0.224, 0.954, 0.6026], ["O", 0.447, 0.9688, 0.9969], ["O", 0.6462, 0.9944, 0.8954], ["O", 0.1878, 0.1191, 0.3877], ["Ga", 0.4515, 0.501, 0.3739], ["O", 0.2014, 0.6388, 0.308], ["La", 0.3885, 0.4568, 0.9126], ["La", 0.2424, 0.8089, 0.38], ["La", 0.9835, 0.5951, 0.3773], ["O", 0.1486, 0.1769, 0.6986], ["O", 0.6574, 0.1713, 0.3715], ["La", 0.4149, 0.6562, 0.1528], ["La", 0.9713, 0.2898, 0.7643], ["O", 0.3627, 0.4612, 0.2501], ["O", 0.6728, 0.8031, 0.3453], ["O", 0.3514, 0.2296, 0.5537], ["O", 0.8752, 0.7693, 0.4855], ["O", 0.1077, 0.4697, 0.4899], ["O", 0.2496, 0.6044, 0.8107], ["O", 0.4439, 0.651, 0.9538], ["Ga", 0.1806, 0.5278, 0.201], ["Ga", 0.3056, 0.1914, 0.7205], ["O", 0.4808, 0.3438, 0.062], ["O", 0.6244, 0.6325, 0.1643], ["La", 0.2166, 0.5809, 0.6011], ["O", 0.7258, 0.387, 0.1141], ["Ga", 0.6808, 0.5, 0.2283], ["O", 0.2457, 0.2915, 0.0816], ["Ga", 0.8755, 0.4742, 0.0994], ["Ga", 0.1374, 0.0638, 0.2494], ["La", 0.75, 0.3599, 0.4925], ["Ga", 0.5992, 0.623, 0.7784], ["O", 0.3357, 0.8275, 0.197], ["O", 0.9228, 0.2125, 0.5734], ["O", 0.0883, 0.9161, 0.2642], ["O", 0.6717, 0.8602, 0.0705], ["Ga", 0.4307, 0.3578, 0.6064], ["O", 0.305, 0.129, 0.8817], ["O", 0.6614, 0.1475, 0.0923], ["Ga", 0.947, 0.6975, 0.0769], ["Ga", 0.3987, 0.0024, 0.8536], ["O", 0.0732, 0.9793, 0.8424]]}, "structure_after_r2scan": {"lattice_angstrom": [[11.976, -0.167, -0.056], [-0.167, 11.758, -0.09], [-0.056, -0.09, 11.425]], "sites_fractional": [["Ga", 0.5931, 0.0046, 0.0544], ["O", 0.5744, 0.4751, 0.8412], ["O", 0.0972, 0.7221, 0.5038], ["Ga", 0.9909, 0.8107, 0.5732], ["O", 0.8639, 0.5093, 0.5233], ["O", 0.8542, 0.9878, 0.3221], ["O", 0.6193, 0.4379, 0.3512], ["La", 0.5536, 0.7223, 0.5255], ["O", 0.6653, 0.5937, 0.6379], ["O", 0.0443, 0.6148, 0.1671], ["O", 0.1157, 0.4017, 0.2519], ["O", 0.8826, 0.3093, 0.3535], ["O", 0.2469, 0.0544, 0.1293], ["O", 0.4645, 0.6673, 0.7167], ["La", 0.0642, 0.2844, 0.4298], ["Ga", 0.859, 0.066, 0.5963], ["La", 0.5795, 0.0713, 0.5869], ["O", 0.7916, 0.3821, 0.7261], ["Ga", 0.1155, 0.0228, 0.6869], ["Ga", 0.7207, 0.8559, 0.9144], ["O", 0.5071, 0.8949, 0.6136], ["Ga", 0.6462, 0.3588, 0.7659], ["Ga", 0.7889, 0.8788, 0.4158], ["O", 0.4834, 0.6437, 0.3593], ["La", 0.0972, 0.57, 0.9269], ["O", 0.8673, 0.1668, 0.9034], ["O", 0.8372, 0.5327, 0.2282], ["O", 0.0354, 0.7615, 0.9732], ["O", 0.749, 0.9666, 0.5396], ["Ga", 0.9863, 0.8426, 0.849], ["Ga", 0.3723, 0.9652, 0.1385], ["O", 0.3375, 0.8619, 0.7978], ["O", 0.0755, 0.1812, 0.9842], ["O", 0.7036, 0.7216, 0.8395], ["Ga", 0.3672, 0.7113, 0.831], ["Ga", 0.9352, 0.9179, 0.2074], ["O", 0.3541, 0.3435, 0.7509], ["La", 0.8481, 0.5809, 0.7121], ["O", 0.5754, 0.3052, 0.6274], ["O", 0.6372, 0.2456, 0.8777], ["O", 0.0406, 0.1851, 0.2276], ["Ga", 0.9664, 0.0599, 0.952], ["Ga", 0.6208, 0.283, 0.0344], ["O", 0.8788, 0.5825, 0.9806], ["O", 0.92, 0.0248, 0.0979], ["Ga", 0.2212, 0.1524, 0.0055], ["Ga", 0.0841, 0.302, 0.124], ["Ga", 0.6977, 0.7639, 0.1919], ["La", 0.8213, 0.1659, 0.2323], ["O", 0.8585, 0.7804, 0.1773], ["Ga", 0.7302, 0.1209, 0.8516], ["O", 0.4168, 0.0816, 0.7119], ["O", 0.9798, 0.7486, 0.721], ["Ga", 0.3544, 0.8829, 0.6327], ["Ga", 0.3347, 0.1504, 0.4207], ["Ga", 0.5345, 0.1176, 0.311], ["O", 0.0166, 0.4725, 0.775], ["Ga", 0.3758, 0.3192, 0.1762], ["O", 0.3368, 0.7556, 0.5344], ["O", 0.2517, 0.5379, 0.0626], ["O", 0.9884, 0.3851, 0.0331], ["O", 0.5127, 0.0083, 0.1985], ["O", 0.7492, 0.1262, 0.6944], ["O", 0.4453, 0.0476, 0.4277], ["O", 0.4131, 0.2196, 0.2916], ["O", 0.8601, 0.9178, 0.8885], ["O", 0.985, 0.9699, 0.606], ["O", 0.4103, 0.4765, 0.5196], ["O", 0.2216, 0.9522, 0.5998], ["O", 0.4437, 0.9754, 0.9945], ["O", 0.6444, 0.9953, 0.8923], ["O", 0.1928, 0.1121, 0.3841], ["Ga", 0.4747, 0.4898, 0.374], ["O", 0.2344, 0.6374, 0.3151], ["La", 0.3882, 0.4586, 0.92], ["La", 0.2247, 0.8222, 0.3794], ["La", 0.9746, 0.581, 0.384], ["O", 0.145, 0.1775, 0.6951], ["O", 0.6637, 0.1671, 0.3786], ["La", 0.4111, 0.6602, 0.1687], ["La", 0.9689, 0.2895, 0.772], ["O", 0.3859, 0.4584, 0.2448], ["O", 0.6704, 0.8062, 0.3432], ["O", 0.3349, 0.2385, 0.5524], ["O", 0.8811, 0.7676, 0.4678], ["O", 0.1067, 0.465, 0.4928], ["O", 0.2501, 0.6062, 0.7995], ["O", 0.4371, 0.6543, 0.959], ["Ga", 0.1764, 0.5381, 0.2051], ["Ga", 0.3, 0.1922, 0.7175], ["O", 0.4782, 0.3288, 0.0548], ["O", 0.625, 0.6275, 0.1583], ["La", 0.2355, 0.5827, 0.5792], ["O", 0.724, 0.3846, 0.104], ["Ga", 0.6858, 0.5005, 0.2226], ["O", 0.247, 0.2912, 0.0845], ["Ga", 0.8679, 0.4628, 0.0835], ["Ga", 0.1333, 0.0646, 0.2425], ["La", 0.7553, 0.3497, 0.4982], ["Ga", 0.5954, 0.6215, 0.781], ["O", 0.3342, 0.8352, 0.2054], ["O", 0.9259, 0.2066, 0.5719], ["O", 0.0799, 0.9182, 0.2604], ["O", 0.6654, 0.8639, 0.0709], ["Ga", 0.4319, 0.354, 0.6095], ["O", 0.2966, 0.1251, 0.8768], ["O", 0.6612, 0.1456, 0.0958], ["Ga", 0.9421, 0.6915, 0.0819], ["Ga", 0.3913, 0.0051, 0.8493], ["O", 0.0655, 0.9826, 0.8405]]}, "run_times": ["r²SCAN and HSE06 on the channel's crystal in our DFT code (8 atoms): 8 s on 16 vCPUs (Intel Xeon).", "melt, quench and vibrations of the glass with PET-MAD, 6 runs (110 atoms): 2,266 to 2,457 s each on 4 vCPUs (AMD EPYC).", "r²SCAN relaxation of the glass in our DFT code, 6 runs (110 atoms): 172 to 294 s each on 16 vCPUs (AMD EPYC, Intel Xeon).", "levels of the glass in our DFT code, once with HSE06 and twice with dielectric-dependent PBE0, 6 runs (110 atoms): 344 to 837 s each on 16 vCPUs (AMD EPYC, Intel Xeon).", "melt and quench of the insulator on the channel with PET-MAD, 10 runs (280 atoms): 800 to 2,913 s each on 16 vCPUs (AMD EPYC).", "r²SCAN relaxation of the stack in our DFT code, 10 runs (376 atoms): 217 to 989 s each on 16 vCPUs (AMD EPYC, Intel Xeon)."]}